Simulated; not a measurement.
{"formula": "NpAm6O12", "space_group": "R-3", "property": "electric field gradients and quadrupole couplings", "method": {"name": "r²SCAN+U (U = 1 eV on Np)", "program": "dft", "known_error": "In our tests on 74 crystals, none a known magnet or with a U, 83 quadrupole couplings lay typically 10% from the measured ones, but small ones can be far off, and in four salts with nearly degenerate d orbitals Fe's Mössbauer splittings were mostly 1.6 to 3 times too large."}, "notes": ["The gradients are for atoms at rest. Vzz is the tensor's principal value of largest size. A coupling is the size of eQVzz/h, for the isotope's tabulated quadrupole moment Q (Stone, IAEA, INDC(NDS)-0833, 2021). A site's number counts its element's sites in the structure's order.", "Spin–orbit coupling is left out, which can move the gradients at and beside Np and Am. In our tests it moved some heavy elements' by next to nothing, and Bi's in Bi₂Se₃ by over half.", "The remaining notes are on the crystal's structure and ground state.", "Nearly all the compounds of Am from which the hull is built are copies of like elements' compounds, so a missing competing phase is likelier than usual.", "A partly filled 5f shell has several states in r²SCAN, and a calculation can end in one that is up to 0.1 eV per atom above the lowest, with another gap and another ranking of the magnetic orders. In our tests against measurement, r²SCAN bound trivalent americium too weakly, by about 0.8 eV for each Am atom, and tetravalent by 0.4. So it can make americium divalent where it really isn't.", "The ground state's moments on neptunium and americium are the spins alone, without the orbital moments that spin–orbit coupling brings. The real moments on neptunium and americium, and their order, may be quite different, or they may vanish.", "r²SCAN+U can choose the wrong magnetic order, or give one to a crystal that really has none."], "caution": "Some of these results are doubtful; see the notes after them.", "values": {"sites": {"Np": {"Vzz_1e21_V_per_m2": null}, "Am": {"Vzz_1e21_V_per_m2": null}, "O1": {"Vzz_1e21_V_per_m2": 0.48, "asymmetry": 0.53, "isotope": "17O", "quadrupole_coupling_size_MHz": 0.295, "highest_NQR_line_MHz": 0.084}, "O2": {"Vzz_1e21_V_per_m2": -1.26, "asymmetry": 0.83, "isotope": "17O", "quadrupole_coupling_size_MHz": 0.778, "highest_NQR_line_MHz": 0.212}}}, "structure": {"cell": {"a": 10.151, "c": 9.633}, "sites": [["Np", "3a", 0, 0, 0], ["Am", "18f", 0.046, 0.2552, 0.6519], ["O", "18f", 0.0325, 0.2239, 0.4], ["O", "18f", 0.0409, 0.2038, 0.892]], "relaxed_in": "r²SCAN+U (U = 1 eV on Np)", "starting_structure": "a guess, made by putting other elements into another crystal's structure, with its cell estimated from like compounds, by learned potentials and a fit to DFT's volumes"}, "ground_state": {"method": "r²SCAN+U", "program": "dft", "energy_above_hull_meV_per_atom": 0, "magnetic_order": "ferromagnetic"}, "notes_on_the_results": {"notes": ["In 10²¹ V/m², Vzz comes out as +58.6 (asymmetry 0.17) at Np and −21.3 (asymmetry 0.82) at Am. That isn't given as a value, since the f shell may be partly filled, and this calculation can't be relied on for which of its orbitals are filled.", "By Löwdin's projections, O1's p orbital along the axis of Vzz holds 1.62 electrons, and the two across it 1.61 each on average; O2's p orbital along the axis of Vzz holds 1.62 electrons, and the two across it 1.60 each on average. These counts move charge from anions to cations, so they compare only between sites with like neighbours, and to about 0.03 electron. In our tests an imbalance of under 0.2 electron followed the gradient poorly.", "The gradients are those of the magnetic state, whose order, uneven filling of the orbitals or slight distortion can give a site a gradient or an asymmetry that the structure's symmetry forbids. Where it makes a site's atoms differ, the largest is given. Vzz runs from ±0.36 to 0.48 at O1, from −1.26 to +1.12 at O2 and from −21.3 to −20.3 at Am. An NQR line leaves out the hyperfine field of that order, which would split it.", "Where the asymmetry is near 1, Vzz's sign and axis say little.", "The remaining notes are on the crystal's structure and ground state.", "A distortion to a lower symmetry strains the crystal by up to 0.2% and shifts atoms by up to 0.02 Å, which is averaged out in the structure that is given.", "The electrons with a U may settle in several states, and this is the lowest that a search found in this cell.", "r²SCAN puts the filled 5f levels of americium too high and the empty ones too low, which can close a gap, and then makes its magnetic order unreliable. Such salts are usually insulators, so the real crystal may well have a gap.", "Spin–orbit coupling takes the ground state's density of states at the Fermi level from 0.47 to 0.60 per eV per atom."]}, "run_times": {"this_property": ["r²SCAN+U single point with electric field gradients (38 atoms, 180 k-points, spin-polarised): 11 min on 32 vCPUs (Intel Xeon).", "r²SCAN+U single point with electric field gradients (38 atoms, 96 k-points, spin-polarised): 12 min on 16 vCPUs (Intel Xeon).", "r²SCAN+U single point (38 atoms, 216 k-points, spin-polarised): 17 min on 32 vCPUs (Intel Xeon).", "Together these used 18 vCPU-hours."]}}